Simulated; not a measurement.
{"formula": "Sr2CuO2F", "space_group": "R-3m", "property": "large polarons", "method": {"name": "r²SCAN, by Fröhlich's model and Feynman's solution of it, from the band masses, the Born charges and the vibrations at Γ", "program": "dft", "known_error": "In our tests on six simple semiconductors and halides, the electrons' coupling lay within 20% of the value that follows from measurements in five (listed by Devreese, arXiv:cond-mat/0004497) and was half of it in CuCl (whose measured phonon we took from memory), and holes, edges of d or f bands and compounds of Pb, Bi or Po weren't tested."}, "notes": ["Masses are in electron masses, at the polar phonons' energy from each band edge, and α is the Fröhlich coupling. The model leaves out short-range forces, which can trap a carrier whatever its α.", "Here k is in the reciprocal vectors of the cell that is given.", "The remaining notes are on the crystal's structure and ground state.", "r²SCAN binds monovalent Cu in oxides too weakly against divalent Cu and the metal, by about 0.1 eV for each Cu atom in our test against measurement. So it makes Cu₂O unstable against CuO and Cu, though the real one is stable.", "r²SCAN puts Cu's and Ag's filled d levels too high, so such a compound's gap is typically 0.8 to 1.5 eV too narrow, and can close."], "caution": "Some of these results are doubtful; see the notes after them.", "structure": {"cell": {"a": 3.944, "c": 24.417}, "sites": [["Sr", "6c", 0, 0, 0.2318], ["Cu", "3a", 0, 0, 0], ["O", "6c", 0, 0, 0.0736], ["F", "3b", 0, 0, 0.5]], "relaxed_in": "r²SCAN", "starting_structure": "a calculated one from the Open Quantum Materials Database"}, "values": {"electron_frohlich_coupling": 3.41, "electron_polaron_binding_meV": 135, "electron_polaron_mass_m_e": 1.9, "hole_frohlich_coupling": 15.5, "hole_polaron_binding_meV": null, "hole_polaron_mass_m_e": null, "mean_longitudinal_polar_phonon_meV": 38}, "ground_state": {"method": "r²SCAN", "program": "dft", "energy_above_hull_meV_per_atom": 92, "magnetic_order": "none"}, "notes_on_the_results": {"notes": ["ε∞ is 3.39 and ε₀ is 9.46, and 1/ε∞ − 1/ε₀, as a mean over directions, is 0.190. The longitudinal polar modes that screen most lie between 23 and 56 meV.", "Electrons, at Γ: the conductivity mass is 0.85, and α uses ⟨√m⟩² = 0.87. Summed over the polar modes, α is 3.41, and with a mean phonon of 38 meV the length √(ħ/2mω) is 10.8 Å. The polaron is bound by 135 meV, and its mass is 1.9.", "Holes, at the zone-boundary point k = (0.5, 0, 0.5): the conductivity mass is 12, and α uses ⟨√m⟩² = 17. Summed over the polar modes, α is 15.55, and with a mean phonon of 38 meV the length √(ħ/2mω) is 2.4 Å. The polaron is bound by 1090 meV, and its mass is 54000. With the band's anisotropy, the coupling is taken to add to the polaron's mass as α = 22.23 would in a round band. By direction and band, the masses run from about 4.8 to 75 or more, so one mass stands for them only roughly. The polaron's binding and mass count as no value, since so strongly coupled a carrier may well trap itself and hop, which a large polaron's model doesn't describe."]}, "run_times": {"this_property": ["r²SCAN DFPT Γ-point phonons, permittivity and Born charges with their ground state (6 atoms, 196 k-points, further k-points of its own for the field's response): 24 s on 16 vCPUs (Intel Xeon).", "r²SCAN single point with band energies, 2 runs (6 atoms, 100 k-points): 10 s (bands at 56 k-points) and 13 s (bands at 98 k-points) on 4 vCPUs (Intel Xeon).", "Together these used 7.9 vCPU-minutes."]}}